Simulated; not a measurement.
{"material": "amorphous Ti₄₅B₃₂Ta₂₃", "nominal_atomic_percent": {"B": 32.0, "Ta": 23.0, "Ti": 45.0}, "how_its_cells_were_made": "The learned potential PET-MAD-S 1.6 cooled 6 melts of about 100 atoms (starting temperature 4100 to 4500 K) at 110 to 120 K/ps, with its pressure corrected to DFT's, to 45% of their starting temperature, and then to 300 K in a few ps. VASP, in r²SCAN at one k-point, without spin, then relaxed each glass's atoms and volume at 0 K. So fast a quench leaves more disorder than a real glass has, and the composition may really crystallise or unmix.", "cell": "Number 1 of 5. One cell's values scatter about the glass's.", "atoms_in_the_cell": {"B": 31, "Ta": 23, "Ti": 44}, "structure": {"method": "A learned potential's quench, relaxed in r²SCAN by VASP.", "cubic_cell_side_angstrom": 11.023, "positions_angstrom": {"B": [[3.14, 10.85, 0.89], [3.2, 0.6, 10.13], [2.3, 3.35, 4.75], [5.48, 7.39, 2.82], [8.04, 1.36, 10.84], [5.01, 8.94, 10.27], [0.12, 0.75, 4.61], [0.55, 8.05, 6.39], [4.09, 9.41, 0.68], [10.77, 1.98, 9.75], [0.06, 7.21, 1.08], [3.0, 10.16, 4.71], [3.9, 1.64, 7.14], [5.76, 1.45, 6.66], [10.06, 2.66, 8.26], [7.91, 5.67, 5.46], [3.31, 4.85, 5.06], [8.32, 2.89, 8.13], [6.16, 6.62, 1.24], [9.82, 1.38, 0.12], [2.54, 4.03, 10.83], [5.1, 2.9, 7.51], [8.2, 6.92, 9.02], [1.46, 7.39, 10.84], [9.76, 1.79, 4.21], [8.64, 8.88, 5.99], [2.91, 8.52, 4.6], [5.42, 5.65, 2.46], [8.23, 5.49, 9.88], [0.59, 7.1, 2.81], [0.51, 10.06, 8.75]], "Ta": [[2.61, 3.62, 7.04], [9.79, 7.18, 5.07], [1.76, 8.89, 1.62], [10.03, 5.36, 2.16], [0.29, 3.12, 0.71], [10.6, 6.01, 10.07], [5.36, 0.14, 10.96], [4.69, 5.29, 7.28], [4.46, 7.99, 8.21], [8.57, 7.3, 0.36], [9.49, 0.32, 8.97], [6.94, 3.69, 6.36], [7.25, 9.19, 9.41], [9.72, 8.54, 2.51], [8.81, 2.34, 2.07], [5.49, 5.77, 4.74], [10.75, 8.97, 10.61], [0.41, 5.69, 7.1], [9.09, 10.54, 4.34], [0.2, 2.81, 6.19], [1.73, 1.02, 8.36], [9.01, 5.03, 7.63], [9.68, 8.24, 8.01]], "Ti": [[2.32, 0.65, 3.01], [0.94, 3.76, 9.19], [4.78, 1.44, 2.53], [4.84, 8.37, 5.58], [1.01, 5.26, 4.32], [4.63, 4.67, 0.43], [7.65, 6.48, 3.11], [8.62, 10.38, 0.61], [6.78, 1.47, 8.81], [8.94, 1.6, 6.44], [2.59, 6.85, 6.13], [10.72, 0.28, 2.26], [0.94, 0.38, 10.88], [6.07, 6.71, 10.01], [8.98, 3.33, 10.17], [5.0, 0.04, 5.06], [6.24, 2.58, 0.49], [4.56, 2.85, 5.19], [2.42, 9.55, 6.81], [2.9, 2.14, 0.8], [7.0, 0.17, 2.5], [2.24, 1.0, 5.63], [3.98, 2.68, 9.43], [7.14, 7.28, 6.91], [4.64, 10.78, 8.24], [6.39, 8.81, 1.18], [4.25, 9.45, 2.88], [2.68, 9.42, 9.96], [0.52, 2.83, 3.35], [9.25, 4.05, 4.56], [1.69, 5.59, 1.28], [6.47, 4.16, 9.14], [3.46, 3.96, 2.87], [10.74, 10.3, 6.54], [3.98, 7.27, 0.75], [7.3, 10.4, 6.84], [2.95, 5.79, 9.45], [3.21, 6.74, 3.36], [7.49, 4.8, 0.91], [6.47, 3.68, 3.22], [6.96, 8.77, 4.3], [7.26, 1.58, 4.64], [1.29, 7.78, 8.51], [0.89, 9.29, 4.27]]}}, "density": {"method": "The volume that VASP's r²SCAN gave after the learned potential's quench.", "known_error": "Against 31 measured amorphous metals it was 3% high on average, and its root-mean-square error in a change was 9%.", "g_per_cm3": 8.19}, "resistivity": {"method": "Calculated by the Kubo–Greenwood formula, in r²SCAN without spin, by our plane-wave PAW DFT code, at 500 eV on a shifted 3×3×3 mesh. The formula's delta function is broadened to a half-width of 0.1 eV at 1/e of its height. The conductivity is averaged over the axes. The structure is VASP's relaxed one, with no thermal motion, so the temperature enters only by the Fermi function. Spin–orbit coupling, localisation beyond the cell, and a real sample's impurities, voids and surfaces are left out.", "known_error": "It narrowly missed our bar on 93 measured amorphous metals with under 40% of Mn, Fe and Co. It was about 10% low on average, and the root-mean-square error of the logarithm was 26% (32% among films), against 53% for one constant. By a split made afterwards, the 71 that are based on transition metals give 21% against 28%, with 83% of clearly different pairs in the right order, where our bar is 85%. All ten that measure over 300 µΩ cm came out at 0.4 to 0.7 of that. Only one of the 93 held nitrogen, and none was a boride or phosphide of an early transition metal.", "at_300_k_microohm_cm": 187.0, "at_other_broadenings_microohm_cm": {"0.05 eV": 190.0, "0.2 eV": 185.0, "0.4 eV": 179.0}, "notes_on_the_results": {"cautions": ["Among the checked alloys that were calculated at 100 to 200 µΩ cm, one constant did as well as this method (22%), so a small difference from another such alloy may not be real."]}}, "density_of_states": {"method": "Our sums over the same levels, in r²SCAN without spin, by our plane-wave PAW DFT code, each broadened by exp(−x²/s²) with s = 0.15 eV, and counting both spins.", "known_error": "It wasn't checked against measurements. A measured Sommerfeld coefficient is larger than the bare one, by the electrons' coupling to vibrations and spins.", "at_the_fermi_level_per_ev_and_atom": 0.73}, "run_times": ["r²SCAN ground state and Kubo–Greenwood sums in our DFT code (98 atoms): 156 s on 16 vCPUs (AMD EPYC)."]}